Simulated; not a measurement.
{"formula": "CrCo2ZnC", "space_group": "P4/mmm", "property": "plasma frequency and Fermi velocity", "method": {"name": "r²SCAN", "program": "The DFT code and BoltzTraP2 26.3.1", "known_error": "In our tests on 28 metals, its plasma frequencies missed the measured ones by 13% in the median and were mostly too high, most of all in the magnets Fe and FeSn, at 1.7 and 2.6 times the measured."}, "notes": ["BoltzTraP2 interpolated the bands from 336 irreducible k-points. The sums over the Fermi surface are at 300 K, without spin–orbit coupling. The plasma frequency is Drude's, unscreened. All electrons are taken to have one mean free path λ, which isn't calculated. Correlations that make electrons heavier are left out.", "These are the figures of the magnetic order that is given, and can change much with that order.", "The remaining notes are on the crystal's structure and ground state.", "r²SCAN puts the magnetic metals Cr, Fe and Co too low in energy beside many of their compounds, so one that has been made can seem unstable, most of all where that element is among its competing phases.", "r²SCAN can give a metal moments that are too large, or that the real one lacks, and can choose the wrong order."], "structure": {"cell": {"a": 3.764, "c": 3.853}, "sites": [["Cr", "1a", 0, 0, 0], ["Co", "2e", 0, 0.5, 0.5], ["Zn", "1c", 0.5, 0.5, 0], ["C", "1b", 0, 0, 0.5]], "relaxed_in": "r²SCAN", "starting_structure": "a calculated one from the Alexandria database"}, "values": {"plasma_frequency_eV": 3.57, "rms_fermi_velocity_1e5_m_per_s": 2.72, "resistivity_times_mean_free_path_1e-16_ohm_m2": 11.9, "lowest_plasma_frequency_eV": 2.44, "highest_plasma_frequency_eV": 5.12, "resistivity_times_mean_free_path_along_best_axis_1e-16_ohm_m2": 5.86, "resistivity_times_mean_free_path_along_worst_axis_1e-16_ohm_m2": 24.5, "spin_polarisation_of_current_percent": -26}, "ground_state": {"method": "r²SCAN", "program": "dft", "energy_above_hull_meV_per_atom": 111, "magnetic_order": "ferromagnetic"}, "notes_on_the_results": {"notes": ["The plasma frequency is 2.44 eV in the ab plane and 5.12 along c, with a root mean square of 3.57.", "The resistivity times λ is 24.5 × 10⁻¹⁶ Ω m² in the ab plane and 5.86 along c, with a harmonic mean of 11.9.", "The mean plasma frequency is 2.17 eV for the majority spin and 2.83 eV for the minority spin, which add in squares. In these sums the two spins have 0.19 and 0.53 states per eV and atom, with root-mean-square velocities of 3.22 and 2.52 × 10⁵ m/s. With one relaxation time, the current's spin polarisation is 26%, in favour of the minority spin."]}, "run_times": {"this_property": ["r²SCAN single point with band energies (5 atoms, 1,600 k-points, bands at 135 k-points, spin-polarised): 29 s on 4 vCPUs (Intel Xeon).", "r²SCAN single point with band energies, 2 runs (5 atoms, 1,600 k-points, spin-polarised): 10 s (bands at 320 k-points) and 15 s (bands at 336 k-points) on 16 vCPUs (Intel Xeon).", "BoltzTraP2, band interpolation and Boltzmann transport, 2 runs (5 atoms): 5 s (7 bands, 135 irreducible k-points) and 6 s (8 bands, 336 irreducible k-points) on 4 vCPUs (Intel Xeon).", "Together these used 9.3 vCPU-minutes."]}}